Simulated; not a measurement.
{"formula": "Mo2Fe3Si", "space_group": "P6_3/mmc", "property": "magnetic ground state among collinear orders", "method": {"name": "r²SCAN", "program": "dft", "known_error": "On metals of V to Ni other than oxides and halides in our tests, it told rightly whether a magnet has a net moment or is an antiferromagnet in 82 of 96, made strong magnets' net moments 14% too large on average, and gave moments to 13 of 22 that have no magnetic order. Its competing phases and elements may have used any of our builds. Put on one zero, their energies agreed within 0.13 meV per atom in nine of ten, but about one magnetic run in fifty ended in another state."}, "notes": ["The moments are spins alone, and a site's is that within a sphere whose radius is about 0.4 of its atom's shortest bond.", "The polarisation is averaged over about 0.1 eV.", "Moments that are too large can reverse the polarisation's sign, as they do in iron.", "r²SCAN puts the magnetic metals Cr, Fe and Co too low in energy beside many of their compounds, so one that has been made can seem unstable, most of all where that element is among its competing phases.", "In our tests r²SCAN made most magnetic metals' net moments too large, a few by over half. A weak moment can be several times too large, and even a large one may not be real."], "caution": "Some of these results are doubtful; see the notes after them.", "structure": {"cell": {"a": 4.73, "c": 7.867}, "sites": [["Mo", "4f", "1/3", "2/3", 0.0635], ["Fe", "6h", 0.8302, 0.6604, 0.25], ["Si", "2a", 0, 0, 0]], "relaxed_in": "r²SCAN", "starting_structure": "a calculated one, made by putting other elements into a structure from the Materials Project or the Crystallography Open Database and relaxing it with the learned potential PET-OMat"}, "values": {"magnetic_order": "ferromagnetic", "kind_of_order_is_decided_in_this_method": true, "net_moment_μB_per_formula_unit": 7.38, "magnetisation_T": 1.13, "site_moments_μB": {"Mo": 0.09, "Fe": 2.48, "Si": -0.07}, "spin_polarisation_at_fermi_level_percent": 9, "list_of_orders": [{"order": "parallel spins", "energy_meV_per_magnetic_atom": 0}, {"order": "spins opposed in none of the Fe–Fe pairs at 2.32 Å, none at 2.41 Å and half at 4.17 Å", "energy_meV_per_magnetic_atom": 18.1}, {"order": "spins opposed in none of the Fe–Fe pairs at 2.32 Å, none at 2.41 Å and all at 4.17 Å", "energy_meV_per_magnetic_atom": 21}, {"order": "spins opposed in 2/3 of the Fe–Fe pairs at 2.32 Å, none at 2.41 Å and none at 4.17 Å", "energy_meV_per_magnetic_atom": 110}]}, "ground_state": {"method": "r²SCAN", "program": "dft", "energy_above_hull_meV_per_atom": 23}, "notes_on_the_results": {"notes": ["By their coarse meshes of k-points, the list's energies can be several meV off.", "This is the lowest state found from ten collinear starts. The list's distances and energies, per Fe, are from rougher runs with fewer k-points, on the structure relaxed from parallel spins. With the two compared states relaxed and with the full k-points, the best other state (spins opposed in none of the pairs at 2.32 Å, none at 2.41 Å and all at 4.17 Å) lies 15.0 meV per Fe higher. The list leaves out further states, from +133 up."]}}